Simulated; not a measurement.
{"step": "AlH3* → AlH2* + H*", "face": "IrAl(110)", "about": "Part of a network of reactions for the thermal atomic layer deposition of IrAl on itself. The slab was cut from the crystal at rev-vdW-DF2's lattice (a = 3.006 Å), and is 6.5 Å thick, with its lowest 50% of atoms held and Al and Ir outermost. In rev-vdW-DF2 it had the lowest surface energy, by only 1 to 3%, of 8 endings of 5 low-index faces that aren't polar, each in its smallest cell, at chemical potentials midway between those of the film's equilibria with its two neighbouring solids. In rev-vdW-DF2's tests of this slab with Cl, CO and an adatom, a finer k-mesh than the energies' moved an energy of adsorption by up to 0.04 eV (2.2%), a wider cell (where the site was the same) by 0.02 eV (1.0%), and more held layers by 0.08 eV (4.1%), where the percentages are of those energies' mean size.", "method": "Plane-wave PAW DFT in our DFT code. rev-vdW-DF2 made the structures and vibrations, from starts that learned potentials proposed, and r²SCAN+rVV10, optB88-vdW and RPBE are single points on those structures. optB88-vdW is close kin to rev-vdW-DF2, so their agreement shows little, and RPBE has no dispersion, so it binds large fragments too weakly. A star marks what is adsorbed. Each fragment is alone in its cell on a clean face, where a film that grows is crowded and rough. Energies are electronic, with no zero-point energy unless they say so. The slab is Al32Ir32, with its lowest 32 atoms held, in a cell of 1.02 nm² by 22.5 Å, with a dipole correction. Its k-mesh is 2×2 shifted for structures and 3×3 for energies, which are extrapolated from a Gaussian smearing of 0.2 eV. Each energy had a search for lower electronic states. rev-vdW-DF2's also tested for a magnet, and the other methods have spin only where it found one. Wavenumbers are with the slab held still, so by the reduced mass the stretch of a bond to one of its atoms is too low, by up to about half where that atom is much the lighter. Reactants and products are each at their lowest found, and apart, from runs that aren't among those timed here. Free molecules and solids were relaxed in rev-vdW-DF2 too, in cells and meshes of their own, and each method has one cutoff for them and the slab. Atoms count as bonded within 1.22 times the sum of their covalent radii plus 0.1 Å, and hollows of different stacking aren't told apart.", "search": "The learned potential PET-MAD began 18 scans and 40 guesses with the bonds half made, and refined the lowest, which it also tried at 24 other places. Another learned potential climbed from 32 copies of the lowest tops. DFT tried 1 of the lowest paths, and a lower one may exist. Moves between sites and conformers are taken to be faster than the step. One calculator jumped between all these structures, which is the likely cause of any warning on its trajectory's energy.", "known_errors": ["Against 15 barriers of small molecules on Ru, Rh, Ir and NiAl, derived from measurements (three are those of functionals that match molecular beams, one of them RPBE), the mean absolute error was 0.41 eV (46% of the mean size) in rev-vdW-DF2, 0.50 (55%) in r²SCAN+rVV10, 0.35 (39%) in optB88-vdW and 0.16 (18%) in RPBE. On average rev-vdW-DF2 put the 7 from the gas 0.56 eV (77%) too low, the 5 splittings on the surface 0.29 eV (31%) too low and the 3 recombinations 0.28 eV (22%) too high. In rev-vdW-DF2, 29 differences between them of over 0.2 eV (0.87 on average) were 58% off, and 86% had the right sign. So rev-vdW-DF2 missed our pass mark (0.2 eV and 25%, with differences under 50% off and 85% right in sign). RPBE met it. Trends between faces are barely tested. No measured case had a halogen, a precursor or a large ligand, or was on Mo or a silicide.", "In all 26 whole reactions that were checked against tabulated enthalpies (of metal halides, carbonyls and RuO₄), all four methods put the way from the gaseous precursor to the film too far uphill, by a mean 1.6 to 1.9 eV a molecule (47% to 57% of the mean size). Their spread doesn't show this error, and how it's shared among the steps is unknown.", "A random 162 steps were searched again on PET-MAD alone, about three times as hard and from another seed. In rev-vdW-DF2 its top was over 0.1 eV lower (about 14% of a typical barrier) in 24, and that much higher in 11. Only 10 of the lower ones were converged saddles that lead to the products, and those were at most 0.5 eV lower.", "As a test of the program alone, VASP made r²SCAN+rVV10 single points on the same structures for 1099 steps of smaller fragments without spin. Its barriers differed from our DFT code's by a mean 0.004 eV (0.6% of their mean size), and by at most 0.03."], "outcome": "The top is a saddle that was converged on DFT's forces, with a negative curvature along its mode. DFT relaxations from its two sides gave the structures before and after it. Those could stop at 0.05 eV/Å, so either may be a shelf and no true minimum. The Al–H distance is already 2.09 Å in the minimum before this saddle, as such a bond is stretched in the reactant too.", "top_above_the_reactants_eV": {"rev-vdW-DF2": 0.12, "r²SCAN+rVV10": 0.14, "optB88-vdW": 0.14, "RPBE": 0.12, "range": "0.02 eV, 15% of their mean size (0.02 eV without RPBE)"}, "top_above_the_free_molecule_eV": {"rev-vdW-DF2": -3.61, "r²SCAN+rVV10": -4.18, "optB88-vdW": -3.37, "RPBE": -3.14, "range": "1.04 eV, 29% of their mean size (0.81 eV without RPBE)", "signs": "agree"}, "reaction_energy_eV": {"rev-vdW-DF2": -0.21, "r²SCAN+rVV10": -0.19, "optB88-vdW": -0.23, "RPBE": -0.21, "range": "0.04 eV, 19% of their mean size (0.04 eV without RPBE)", "signs": "agree"}, "rates": {"about": "By transition-state theory, at kT/h over the highest in free energy of the top and the two sides, with no tunnelling, diffusion or count of equivalent paths. Where two fragments meet, a constant is per site, and is to be multiplied by both coverages. The adsorbate's atoms vibrate harmonically on a rigid slab, with imaginary modes and those under 50 cm⁻¹ raised to that, which understates the entropy of what is loosely bound.", "°C": [200, 300, 400], "forward": {"rev-vdW-DF2_zero_point_change_to_the_top_eV": -0.06, "rev-vdW-DF2_prefactor_over_the_top_at_300_°C_per_s": "1.1e+13", "log10_rate_constant_per_s": {"rev-vdW-DF2": [12.3, 12.5, 12.6], "r²SCAN+rVV10": [12.1, 12.3, 12.5], "optB88-vdW": [12.1, 12.3, 12.5], "RPBE": [12.3, 12.5, 12.6], "range": [0.2, 0.2, 0.1], "range_without_RPBE": [0.2, 0.2, 0.1]}}, "backward": {"rev-vdW-DF2_zero_point_change_to_the_top_eV": -0.04, "rev-vdW-DF2_prefactor_over_the_top_at_300_°C_per_s": "4.2e+12", "log10_rate_constant_per_s": {"rev-vdW-DF2": [9.5, 10.1, 10.5], "r²SCAN+rVV10": [9.6, 10.1, 10.5], "optB88-vdW": [9.2, 9.8, 10.2], "RPBE": [9.5, 10.0, 10.4], "range": [0.4, 0.3, 0.3], "range_without_RPBE": [0.4, 0.3, 0.3]}}, "from_the_gas": {"about": "Of an ideal gas that is trapped at every collision, and then either leaves or takes this step, on 15 sites a nm².", "collisions_per_site_and_s_at_10_Pa": [15000.0, 13000.0, 12000.0], "log10_chance_per_collision": {"rev-vdW-DF2": [0.0, 0.0, 0.0], "r²SCAN+rVV10": [0.0, 0.0, 0.0], "optB88-vdW": [0.0, 0.0, 0.0], "RPBE": [0.0, 0.0, 0.0], "range": [0.0, 0.0, 0.0], "range_without_RPBE": [0.0, 0.0, 0.0]}}}, "in_rev-vdW-DF2": {"apart": {"AlH3*": "Al to 2 Al and 2 Ir; H to 1 Ir (×2)", "AlH2*": "Al to 2 Al and 2 Ir; H to 1 Ir", "H*": "H to 1 Ir"}, "along_the_path": {"before": {"eV_against_the_top_on_the_structures_mesh": -0.13, "parting_Al1–H3_Å": 2.09, "bonded": "Al to 2 Al and 2 Ir; H to 1 Ir (×2)"}, "top": {"eV_against_the_top_on_the_structures_mesh": 0.0, "parting_Al1–H3_Å": 2.79, "bonded": "Al to 2 Al and 2 Ir; H to 1 Ir (×2)"}, "after": {"eV_against_the_top_on_the_structures_mesh": -0.03, "parting_Al1–H3_Å": 3.07, "bonded": "Al to 2 Al and 2 Ir; H to 1 Ir; H to 2 Ir"}}, "at_the_top": {"bonds_to_the_slab_Å": {"Al1–Ir(s)": [2.42, 2.49], "Al1–Al(s)": [2.9, 2.99], "H2–Ir(s)": [1.64], "H3–Ir(s)": [1.69]}, "own_bonds_Å": {"Al1–H4": 1.58}, "bader_charge_e": 0.93, "bader_charges_e": {"Al1": 1.98, "H2": -0.22, "H3": -0.15, "H4": -0.69}, "work_function_eV": {"clean": 5.22, "with_it": 4.94}, "d_band_centre_of_the_bonded_atoms_when_clean_eV": -1.69, "largest_move_of_a_slab_atom_Å": 0.2, "wavenumbers_cm-1": "408i 107 214 243 271 344 418 504 635 1665 1910 1939", "structure_Å": "Al1 0.00 0.00 1.85; H2 -1.41 -1.48 1.52; H3 1.28 2.36 1.09; H4 -0.04 0.00 3.43; Al(s) 1.72 -1.30 -0.09; Al(s) -1.88 1.26 -0.10; Ir(s) 0.81 1.22 -0.07; Ir(s) -0.96 -1.29 -0.05"}}, "notes": ["No barrier was sought between the gas and its adsorbed state."], "notes_on_the_results": {"doubts": ["AlH2* is 0.77 eV higher in rev-vdW-DF2 in the lowest pose found with no bond past the usual limit."]}, "run_times": ["a search for a fragment's poses with the learned potential PET-MAD (68 atoms): 106 s on 16 vCPUs (AMD EPYC).", "a search for a step's saddles with the learned potential PET-MAD (68 atoms): 582 s on 16 vCPUs (Intel Xeon).", "rev-vdW-DF2 search for a saddle and its ends in our DFT code, with the learned potential PET-MAD choosing the steps, 2 runs (68 atoms): 158 to 192 s each on 16 vCPUs (AMD EPYC).", "rev-vdW-DF2 relaxation of a slab in our DFT code (64 atoms): 18 s on 16 vCPUs (AMD EPYC).", "rev-vdW-DF2 single point on a slab in our DFT code, with a search for lower electronic states, 3 runs (64 to 68 atoms): 18 to 217 s each on 16 vCPUs (AMD EPYC, Intel Xeon).", "r²SCAN+rVV10 single point on a slab in our DFT code, with a search for lower electronic states, 2 runs (64 to 68 atoms): 67 to 288 s each on 16 vCPUs (AMD EPYC, Intel Xeon).", "optB88-vdW single point on a slab in our DFT code, with a search for lower electronic states, 2 runs (64 to 68 atoms): 24 to 36 s each on 16 vCPUs (AMD EPYC).", "RPBE single point on a slab in our DFT code, with a search for lower electronic states, 2 runs (64 to 68 atoms): 18 to 88 s each on 16 vCPUs (AMD EPYC, Intel Xeon).", "searches for saddles and their ends with a learned potential, and not DFT (68 atoms): 13 s on one shared H100.", "rev-vdW-DF2 force constants of an adsorbate by finite differences in our DFT code (68 atoms): 186 s on 16 vCPUs (AMD EPYC)."]}